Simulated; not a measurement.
{"formula": "ScHfIrPd", "space_group": "F-43m", "property": "Mössbauer parameters", "of": {"nucleus": "193Ir"}, "method": {"name": "r²SCAN", "program": "our DFT code", "known_error": "In our tests its isomer shifts missed 7 measured ones by 0.12 mm/s on average, of a range of 2.5, but none was in an alloy."}, "notes": ["The parameters are for atoms at rest. They are calculated with harder PAW data than usual. Velocities are for the γ ray of 73 keV.", "The isomer shift is against Ir metal, from the density at the nucleus by a straight line that is fitted to the measured shifts of 7 sites. So few sites make the known error itself unsure, and five of them are complex ions, which we calculated in salts of our own choice.", "The values leave out spin–orbit coupling."], "values": {"sites": {"Ir": {"isomer_shift_mm_per_s": 2.14, "quadrupole_splitting_mm_per_s": 0}}}, "structure": {"cell": {"a": 6.537}, "sites": [["Sc", "4a", 0, 0, 0], ["Hf", "4b", 0.5, 0.5, 0.5], ["Ir", "4c", 0.25, 0.25, 0.25], ["Pd", "4d", 0.75, 0.75, 0.75]], "relaxed_in": "r²SCAN", "starting_structure": "a calculated one from the Alexandria database"}, "ground_state": {"method": "r²SCAN", "program": "our DFT code", "energy_above_hull_meV_per_atom": 29, "magnetic_order": "none"}, "repeats": [{"of": "a Mössbauer calculation", "report": ["Mössbauer parameters of ¹⁹³Ir, by VASP in r²SCAN, for the crystal at rest and without moments. Every atom is held where it was in our DFT code's calculation of the quadrupole splitting.", "Ir: no quadrupole splitting.", "By ABINIT in r²SCAN, with every atom held where it was in our DFT code's calculation, the isomer shift of ¹⁹³Ir is +1.98 mm/s at Ir. ABINIT freezes the core electrons, so it has a straight-line calibration of its own, which misses 7 measured sites by 0.18 mm/s on average.", "ABINIT's shift is for our DFT code's structure, and comes from a line of its own, fitted to nearly the same measured crystals. The number of sites follows from the structure, which the repeat holds, so it isn't checked."]}], "notes_on_the_results": {"notes": ["By Löwdin's projections, Ir's d orbitals hold 8.04 electrons. These counts move charge from anions to cations, so they compare only between sites with like neighbours, and to about 0.03 electron."]}, "run_times": {"this_property": ["Our DFT code, r²SCAN single point with electric field gradients, 2 runs (4 atoms, 800 eV cutoff): 55 s (18×18×18 k-mesh) and 1.8 min (24×24×24 k-mesh) on 4 vCPUs (AMD EPYC).", "Our DFT code, r²SCAN single point (4 atoms, 15×15×15 k-mesh): 20 s on 4 vCPUs (AMD EPYC).", "Together these used 12 vCPU-minutes."]}}